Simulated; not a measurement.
{"formula": "MnCrTe4", "space_group": "P2/m", "property": "relaxed structure and formation energy", "method": {"name": "r²SCAN+rVV10", "program": "dft", "known_error": "On layered crystals in our tests, it missed measured formation enthalpies by 0.08 eV per atom and volumes by 1.9% on average. Its competing phases and elements may have used one too. Put on one zero, their energies agreed within 0.13 meV per atom in nine of ten, but about one magnetic run in fifty ended in another state."}, "notes": ["A learned potential took the relaxation's first steps, and DFT finished it. No distortion of lower symmetry was looked for, except any that an order of spins or orbitals brings, so the crystal may be unstable against one.", "The values with spin–orbit coupling rest on a further run, with no atom moved and the spins started along c. All the others leave it out.", "The hull is built from a list of measured and predicted phases of these elements, in the same method. Most of those were relaxed by a learned potential and then loosely by DFT, which in a few left the potential's cell as it was.", "In our tests the cohesive energies of 22 transition metals missed by 0.4 eV per atom on average, and a compound carries its elements' errors in proportion.", "The states at the Fermi level are averaged over about 0.1 eV.", "A label such as Te1 counts that element's sites, in the structure's order.", "Our list of phases has no other structure of this formula, so none was compared.", "r²SCAN+rVV10 can give a metal moments that are too large, or that the real one lacks, and can choose the wrong order."], "caution": "Some of these results are doubtful; see the notes after them.", "structure": {"cell": {"a": 5.943, "b": 3.922, "c": 6.769, "beta": 90.23}, "sites": [["Mn", "1a", 0, 0, 0], ["Cr", "1f", 0, 0.5, 0.5], ["Te", "2m", 0.2534, 0, 0.335], ["Te", "2n", 0.2461, 0.5, 0.8354]], "relaxed_in": "r²SCAN+rVV10", "before_relaxation": {"source": "a calculated one from the Alexandria database", "space_group": "P2/m", "cell": {"a": 6.103, "b": 3.875, "c": 6.703, "beta": 90.53}, "sites": [["Mn", "1a", 0, 0, 0], ["Cr", "1f", 0, 0.5, 0.5], ["Te", "2m", 0.2498, 0, 0.3351], ["Te", "2n", 0.2455, 0.5, 0.8363]]}}, "values": {"formation_energy_eV_per_atom": -0.406, "energy_above_hull_meV_per_atom": 0, "cohesive_energy_eV_per_atom": 3.28, "band_gap_eV": 0.0, "states_at_fermi_level_per_eV_per_atom": 0.32, "unenhanced_sommerfeld_coefficient_mJ_per_K2_per_mol_of_atoms": 0.75, "density_g_per_cm3": 6.5, "volume_Å3_per_atom": 26.29, "magnetic_order": "antiferromagnetic", "kind_of_order_is_decided_in_this_method": false, "net_moment_μB_per_formula_unit": 0.0, "formation_energy_with_spin_orbit_eV_per_atom": -0.408, "band_gap_with_spin_orbit_eV": 0.0, "states_at_fermi_level_with_spin_orbit_per_eV_per_atom": 0.29, "dimensions_of_bonding": 2, "is_polar": false, "nearest_neighbours_Å": {"Mn–Te": 2.69, "Cr–Te": 2.7}, "neighbours": {"Mn": "6 Te (4 at 2.69 and 2 at 2.72 Å) [MnTe₆ octahedron, angles 86 to 94°]", "Cr": "6 Te (2 at 2.70 and 4 at 2.72 Å) [CrTe₆ octahedron]", "Te1": "2 Cr at 2.72 Å and 1 Mn at 2.72 Å", "Te2": "2 Mn at 2.69 Å and 1 Cr at 2.70 Å"}, "shortest_distances_of_other_pairs_Å": {"Mn–Cr": 3.91, "Mn–Mn": 3.92, "Cr–Cr": 3.92}, "lowest_mixture_of_other_formulas": [{"formula": "Mn2CrTe6", "space_group": "P-31m", "share_of_atoms": 0.75, "formation_energy_eV_per_atom": -0.409, "structure_is_from": "Alexandria"}, {"formula": "Cr5Te8", "space_group": "C2/m", "share_of_atoms": 0.217, "formation_energy_eV_per_atom": -0.442, "structure_is_from": "the Materials Project"}, {"formula": "Te", "share_of_atoms": 0.033}], "energy_above_that_mixture_meV_per_atom": -4}, "notes_on_the_results": {"notes": ["Through its 6 Te, Mn shares edges with 2 Mn and 4 Cr. Through its 6 Te, Cr shares edges with 4 Mn and 2 Cr.", "The strongest bonds, judged by their lengths, form layers, and the shortest contact between those is Te–Te at 3.68 Å.", "The formation energy is relative to antiferromagnetic δ-Mn (lower in r²SCAN+rVV10 than its usual form), antiferromagnetic bcc Cr and trigonal Te.", "The relaxed crystal is itself among the listed phases, one from Alexandria.", "The magnetic order is undecided, since the lowest states are too close to rank with confidence."]}, "run_times": {"relaxation_and_ground_state": ["The learned potential PET-OMat, first guess at the structure, which DFT may not use (6 atoms): 9 s on 4 vCPUs (Intel Xeon).", "r²SCAN+rVV10 single point (6 atoms, 60 k-points, spin-polarised): 14 s on 4 vCPUs (AMD EPYC).", "r²SCAN+rVV10 single point, 20 runs (spin-polarised, light settings): from 8 s (6 atoms, 280 k-points) to 35 s (24 atoms, 120 k-points) on 16 vCPUs (AMD EPYC), summing to 4.2 min.", "r²SCAN+rVV10 relaxation, 4 runs (spin-polarised): from 19 s (6 atoms, 240 k-points, 6 steps) to 31 s (12 atoms, 270 k-points, 4 steps) on 16 vCPUs (AMD EPYC), summing to 1.8 min.", "r²SCAN+rVV10 single point with band energies (12 atoms, 270 k-points, bands at 207 k-points, spin-polarised): 44 s on 16 vCPUs (AMD EPYC).", "r²SCAN+rVV10 single point with density of states (12 atoms, 72 k-points, 576-point k-mesh for the density of states, spin-polarised): 29 s on 16 vCPUs (AMD EPYC).", "r²SCAN+rVV10+SOC single point with density of states (12 atoms, 72 k-points, 576-point k-mesh for the density of states): 8.2 min on 16 vCPUs (AMD EPYC).", "Together these used 4.1 vCPU-hours."]}}